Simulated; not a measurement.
{"formula": "C6H8O4", "space_group": "P1", "property": "Bader charges", "method": {"name": "r²SCAN+rVV10, with Bader's analysis of the density", "program": "our DFT code", "known_error": "In our tests on over 100 crystals, our DFT code's and VASP's mean charges of an element differed by 0.01 e in the median, and by about 0.3 e at most, in perchlorates, where our DFT code's match a calculation with all the electrons."}, "notes": ["Sites are numbered by element in the order of the structure's list, and are given only where an element's atoms differ by 0.05 e or more.", "A Bader charge is not an oxidation state: in a salt it's usually smaller, and in an alloy it also counts how the atoms share the space.", "Our own script averages the atoms' charges, and gives any maximum of the density on a bond between two like atoms of a non-metal or metalloid to those atoms.", "The remaining notes are on the crystal's structure and ground state.", "In a crystal of molecules, the gap in r²SCAN+rVV10 was typically 35 to 45% narrower than by G₀W₀ in our tests."], "values": {"mean_charges_e": {"C": 0.5, "H": 0.22, "O": -1.19}, "charges_of_unlike_sites_e": {"C1": 0.5, "C2": -0.02, "C3": 0.56, "C4": 0.44, "C5": -0.06, "C6": 1.56, "H1": 0.63, "H2": 0.09, "H3": 0.64, "H4": 0.14, "H5": 0.04, "H6": 0.05, "H7": 0.04, "H8": 0.14, "O1": -1.2, "O2": -1.19, "O3": -1.26, "O4": -1.12}, "mean_basin_volumes_Å3": {"C": 8.2, "H": 4.9, "O": 16.0}}, "structure": {"cell": {"a": 4.378, "b": 4.568, "c": 8.14, "alpha": 76.91, "beta": 76.28, "gamma": 83.24}, "sites": [["C", "1a", 0, 0, 0], ["C", "1a", 0.0296, 0.6676, 0.5794], ["C", "1a", 0.1025, 0.7516, 0.1395], ["C", "1a", 0.1661, 0.8727, 0.2879], ["C", "1a", 0.2355, 0.6337, 0.4338], ["C", "1a", 0.8161, 0.9296, 0.5378], ["H", "1a", 0.3434, 0.4577, 0.0101], ["H", "1a", 0.3563, 1.0268, 0.2362], ["H", "1a", 0.3926, 0.1144, 0.8319], ["H", "1a", 0.426, 0.4615, 0.4195], ["H", "1a", 0.7923, 0.131, 0.056], ["H", "1a", 0.9122, 0.5972, 0.1916], ["H", "1a", 0.9359, 0.8963, 0.9052], ["H", "1a", 1.0174, 0.5326, 0.708], ["O", "1a", 0.2377, 0.2045, 0.9173], ["O", "1a", 0.3907, 0.5993, 0.0741], ["O", "1a", 0.599, 0.0491, 0.6287], ["O", "1a", 0.8924, 0.0432, 0.3643]], "relaxed_in": "r²SCAN+rVV10", "starting_structure": "a measured one from the Crystallography Open Database"}, "ground_state": {"method": "r²SCAN+rVV10", "program": "our DFT code", "energy_above_hull_meV_per_atom": 238, "magnetic_order": "none"}, "notes_on_the_results": {"notes": ["The remaining notes are on the crystal's structure and ground state.", "Its volume ends 7% smaller than in the measured structure from which it began. The calculation leaves out thermal and zero-point expansion.", "Another structure of this formula, a measured one (COD 2016736) in space group P2_1/c, made of separate C₆H₈O₄ molecules whose atoms are bonded differently, lies 70 meV per atom below the crystal."]}, "run_times": {"this_property": ["Our DFT code, r²SCAN+rVV10 single point with Bader charges (18 atoms, 280 k-points): 16 s on 16 vCPUs (AMD EPYC)."]}}